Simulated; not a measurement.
{"formula": "BaLa2Ag", "space_group": "P4mm", "property": "Bader charges", "method": {"name": "r²SCAN, with Bader's analysis of the density", "program": "our DFT code", "known_error": "In our tests on over 100 crystals, our DFT code's and VASP's mean charges of an element differed by 0.01 e in the median, and by about 0.3 e at most, in perchlorates, where our DFT code's match a calculation with all the electrons."}, "notes": ["Sites are numbered by element in the order of the structure's list, and are given only where an element's atoms differ by 0.05 e or more.", "A Bader charge is not an oxidation state: in a salt it's usually smaller, and in an alloy it also counts how the atoms share the space.", "Our own script averages the atoms' charges, and gives any maximum of the density on a bond between two like atoms of a non-metal or metalloid to those atoms.", "Electrons between the atoms, as in an electride, count as an atom's unless the density has a maximum there.", "The remaining notes are on the crystal's structure and ground state.", "r²SCAN can give a metal moments that are too large, or that the real one lacks, and can choose the wrong order."], "caution": "The crystal's structure or ground state is in some doubt; see the notes after the results.", "structure": {"cell": {"a": 3.92, "c": 9.839}, "sites": [["Ba", "1a", 0, 0, 0], ["La", "1a", 0, 0, 0.3965], ["La", "1b", 0.5, 0.5, 0.6468], ["Ag", "1b", 0.5, 0.5, 0.2304]], "relaxed_in": "r²SCAN", "starting_structure": "a calculated one from the Alexandria database"}, "values": {"mean_charges_e": {"Ba": 0.88, "La": 0.25, "Ag": -1.38}, "charges_of_unlike_sites_e": {"La1": 0.71, "La2": -0.21}, "mean_basin_volumes_Å3": {"Ba": 35.8, "La": 40.1, "Ag": 35.2}}, "ground_state": {"method": "r²SCAN", "program": "our DFT code", "energy_above_hull_meV_per_atom": 52, "magnetic_order": "ferromagnetic", "kind_of_order_is_decided_in_this_method": false}, "notes_on_the_results": {"notes": ["The remaining notes are on the crystal's structure and ground state.", "The magnetic order is undecided, since the lowest states are too close to rank with confidence."]}, "run_times": {"this_property": ["Our DFT code, r²SCAN single point with Bader charges, 2 runs (4 atoms, 1,568 k-points, spin-polarised): 2.6 to 4.7 min each on 4 vCPUs (AMD EPYC)."]}}